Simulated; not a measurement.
{"formula": "SrGe4O9", "space_group": "P321", "property": "pair of antisites", "of": {"defect": "Ge and Sr on each other's sites", "charge": 0}, "method": {"name": "r²SCAN supercell, relaxed in a fixed cell", "program": "dft", "known_error": "It wasn't checked against measurement; in seven tests a larger cell changed it by up to 0.34 eV, and may change it by more where the two atoms aren't neighbours or leave their sites."}, "notes": ["Only the neutral defect was calculated, though in a crystal with a gap a charged one may cost less.", "An element's sites are numbered in the order in which the structure lists them.", "The remaining notes are on the crystal's structure and ground state.", "The gap in r²SCAN is typically 20 to 30% too narrow, by our tests."], "values": {"energy_to_exchange_two_nearby_atoms_eV": null}, "structure": {"cell": {"a": 11.376, "c": 4.77}, "sites": [["Sr", "3e", 0.3273, 0, 0], ["Ge", "1a", 0, 0, 0], ["Ge", "2d", "1/3", "2/3", 0.1077], ["Ge", "3f", 0.8204, 0, 0.5], ["Ge", "6g", 0.1499, 0.659, 0.6008], ["O", "3f", 0.5111, 0, 0.5], ["O", "6g", 0.0608, 0.1545, 0.237], ["O", "6g", 0.1101, 0.785, 0.7057], ["O", "6g", 0.1799, 0.5776, 0.8787], ["O", "6g", 0.2499, 0.5106, 0.3287]], "relaxed_in": "r²SCAN", "starting_structure": "a measured one from the Crystallography Open Database"}, "ground_state": {"method": "r²SCAN", "program": "dft", "energy_above_hull_meV_per_atom": 0, "magnetic_order": "none"}, "notes_on_the_results": {"notes": ["Its energy isn't settled. Of the 61 atoms over 5.1 Å away, it moves 1 by more than the 0.5 Å that is allowed. The largest such move is O's 0.93 Å, so the supercell may be too small for it, or the crystal unstable. In a supercell of 126 atoms that repeats every 11.4 Å, the calculation gave 6.51 eV for the exchange of Ge3–Sr (4.01 Å). A lone swap's energy in this crystal may be very different, so nothing here counts as a value. A learned potential (PET-OMat) gave DFT its first guess."]}, "run_times": {"this_property": ["The learned potential PET-OMat, relaxations of a supercell with an antisite pair (126 atoms, 6 defect positions): 4.9 min on 16 vCPUs (AMD EPYC).", "r²SCAN relaxation in a fixed cell, 7 runs (126 atoms, 9 k-points): from 2.2 min (7 steps) to 5.7 min (spin-polarised, 8 steps) on 16 vCPUs (AMD EPYC), summing to 26 min.", "r²SCAN single point, 12 runs: from 23 s (42 atoms, 54 k-points) to 3.8 min (126 atoms, 9 k-points, spin-polarised) on 16 vCPUs (AMD EPYC), summing to 27 min.", "Together these used 15 vCPU-hours.", "Its runs, timed or not, include those on the perfect crystal."]}}